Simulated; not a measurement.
{"formula": "Cs2ZnHfS4", "space_group": "Fddd", "property": "refractive index and optical absorption", "method": {"name": "r²SCAN+rVV10 by independent particles, moved to HSE06's gap, without excitons, local fields, phonons or spin–orbit coupling", "program": "dft", "known_error": "In our tests on 54 crystals with direct gaps over 1.2 eV, it missed the refractive index measured below the gap by 3% on average, while Abbe numbers were about a quarter too high, and absorption near the edge was often only half the measured."}, "notes": ["The remaining notes are on the crystal's structure and ground state.", "The gap in r²SCAN+rVV10 is typically 20 to 30% too narrow, by our tests."], "values": {"refractive_index_at_long_wavelengths": 2.0, "electronic_permittivity": 4.02, "refractive_index_at_589_nm": 2.07, "refractive_index_at_589_nm_by_polarisation": {"along a": 2.15, "along b": 2.05, "along c": 2.03}, "birefringence_at_long_wavelengths": 0.103, "birefringence_at_589_nm": 0.117, "abbe_number": 20, "onset_of_direct_absorption_at_1_per_μm_eV": 4.43, "onset_above_band_gap_eV": 0.19, "onset_of_direct_absorption_at_10_per_μm_eV": 4.68, "direct_absorption_at_589_nm_per_μm": 0, "efficiency_of_an_ideal_solar_cell_0.5_μm_thick_by_direct_absorption_percent": 0.0}, "structure": {"origin_choice": 2, "cell": {"a": 5.866, "b": 13.95, "c": 24.883}, "sites": [["Cs", "16g", 0.125, 0.125, 0.4478], ["Zn", "8a", 0.125, 0.125, 0.125], ["Hf", "8b", 0.125, 0.125, 0.625], ["S", "32h", 0.123, 0.2798, 0.3227]], "relaxed_in": "r²SCAN+rVV10", "starting_structure": "a calculated one from the Alexandria database"}, "ground_state": {"method": "r²SCAN+rVV10", "program": "dft", "energy_above_hull_meV_per_atom": 60, "magnetic_order": "none"}, "notes_on_the_results": {"notes": ["Every transition is moved up by 0.57 eV, which makes the least direct gap 4.24 eV, as in HSE06. That is also its band gap.", "The transition across r²SCAN+rVV10's least direct gap, at Γ, is forbidden or nearly so: its Kane energy 2|p|²/m is under 0.01 eV. The first transition at that point whose mean Kane energy is 1 eV or more lies 0.46 eV higher.", "Some polarisation reaches 1 per μm at 4.36 eV, and at 4.56 eV all of them do, a spread of 0.20 eV. By axis, it is first reached at 4.36 eV along a, 4.56 eV along b and 4.52 eV along c.", "Up to 11 eV, the mean ε₂, smoothed by 0.1 eV, has peaks of 5.7 at 5.4 eV and 6.4 at 6.5 eV.", "The onsets share the error of HSE06's gap. In our tests on crystals other than halides to which it gave 4 to 6 eV, HSE06 missed 14 measured band gaps by 0.4 eV on average, nearly always too narrow, and 28 edges of absorption by as much, either way."]}, "run_times": {"this_property": ["HSE06 single point with band energies (16 atoms, 15 k-points, bands at 7 k-points): 42 s on 16 vCPUs (AMD EPYC).", "r²SCAN+rVV10 single point with independent-particle optics (16 atoms, 40 k-points, 179 bands, k·p interpolation between the k-points): 2.7 min on 4 vCPUs (Intel Xeon).", "r²SCAN+rVV10 single point with independent-particle optics (16 atoms, 40 k-points, 1 k-point for the optics, 52 empty bands): 78 s on 4 vCPUs (Intel Xeon).", "Together these used 27 vCPU-minutes."]}}